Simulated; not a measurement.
{"formula": "RbCoH4", "space_group": "C2/m", "property": "refractive index and optical absorption", "method": {"name": "r²SCAN by independent particles, moved to HSE06's gap, without excitons, local fields, phonons or spin–orbit coupling", "program": "dft"}, "notes": ["The onsets share the error of HSE06's gap. In our tests on eight compounds of Cr, Fe, Co or Ni without moments, HSE06's gap was always wider than the measured one, by 0.5 to 2.3 eV, about as much as it lay above plain r²SCAN's.", "Coordinates of k are in the reciprocal axes of the conventional cell.", "The remaining notes are on the crystal's structure and ground state.", "r²SCAN puts the magnetic metals Cr, Fe and Co too low in energy beside many of their compounds, so this crystal's energy above the hull may be too high."], "caution": "Some of these results are doubtful; see the notes after them.", "structure": {"cell": {"a": 11.977, "b": 5.907, "c": 4.418, "beta": 109.87}, "sites": [["Rb", "4i", 0.1742, 0, 0.1049], ["Co", "4i", 0.4583, 0, 0.7114], ["H", "4g", 0, 0.311, 0], ["H", "4i", 0.3404, 0, 0.7469], ["H", "8j", 0.0873, 0.3339, 0.5597]], "relaxed_in": "r²SCAN", "starting_structure": "a calculated one from the Alexandria database"}, "values": {"refractive_index_at_long_wavelengths": 2.11, "electronic_permittivity": 4.45, "refractive_index_at_589_nm": 2.56, "refractive_index_at_589_nm_by_polarisation": {"along b": 1.81, "perpendicular to the bc plane": 1.82, "along c": 3.62}, "birefringence_at_long_wavelengths": 0.9, "birefringence_at_589_nm": 1.811, "abbe_number": null, "onset_of_direct_absorption_at_1_per_μm_eV": 2.46, "onset_above_band_gap_eV": 0.28, "onset_of_direct_absorption_at_10_per_μm_eV": 2.5, "direct_absorption_at_589_nm_per_μm": 0, "efficiency_of_an_ideal_solar_cell_0.5_μm_thick_by_direct_absorption_percent": 14.0}, "ground_state": {"method": "r²SCAN", "program": "dft", "energy_above_hull_meV_per_atom": 94, "magnetic_order": "none"}, "notes_on_the_results": {"notes": ["The shift to HSE06's gap, of 1.64 eV, is probably set by d or f levels. It would then be false for the other transitions, and this spectrum far from the real one.", "Every transition is moved up by 1.64 eV, which makes the least direct gap 2.19 eV, as in HSE06. That is also its band gap.", "The transition across r²SCAN's least direct gap, at the zone-boundary point k = (0, 0, 0.5), is forbidden or nearly so: its Kane energy 2|p|²/m is under 0.01 eV. The first transition at that point whose mean Kane energy is 1 eV or more lies 2.72 eV higher.", "Some polarisation reaches 1 per μm at 2.31 eV, and at 3.86 eV all of them do, a spread of 1.54 eV. The first polarisation lies at 4° from c and the last nearly perpendicular to the bc plane, 77° apart. In between, the strongest absorption falls back to 1.4 per μm, at 2.46 eV.", "Up to 9 eV, the mean ε₂, smoothed by 0.1 eV, has 5 peaks, of which the lowest in energy and the most prominent are 12 at 2.7 eV, 2.1 at 4.8 eV, 2.1 at 5.7 eV and 5.0 at 8.2 eV.", "The mean index rises by 1.7588 from 656 to 486 nm, for an Abbe number of 0.9, which doesn't count, since the crystal absorbs at or near those wavelengths.", "Sunlight (AM1.5G) offers 10.9 mA/cm² above the band gap of 2.19 eV, of which a film 500 nm thick on a mirror, with no reflection at its front, absorbs 8.1. With only the radiative loss of a perfect absorber with that gap, a film's efficiency would be 14.0%. That is as uncertain as the absorption near the edge.", "The shift exceeds the gap that it corrects, so the strength of the absorption near the edge is uncertain.", "If this gap lies between the filled and the empty d levels of Co, HSE06 may overstate it, since in pyrite it sets such levels over 1 eV farther apart than GW does (Zhang and Jiang, 2021, Front. Chem. 9, 747972). The onsets would then be too high, and the index too low.", "The remaining notes are on the crystal's structure and ground state.", "At its size, the gap in r²SCAN is typically 20 to 40% too narrow, by our tests, and can be under half the real one."], "on_the_method": {"known_error": "In our test on pyrite, in which so large a shift was set by d levels, this method put the edge of absorption over 1 eV too high."}}, "run_times": {"this_property": ["HSE06 single point with band energies (12 atoms, 135 k-points, bands at 6 k-points): 20 s on 16 vCPUs (Intel Xeon).", "r²SCAN single point with independent-particle optics (12 atoms, 224 k-points, 112-point k-mesh for the optics, 74 bands, k·p interpolation between the k-points): 43 s on 4 vCPUs (Intel Xeon).", "r²SCAN single point with independent-particle optics (12 atoms, 224 k-points, 1 k-point for the optics, 26 empty bands): 16 s on 4 vCPUs (Intel Xeon).", "Together these used 9.3 vCPU-minutes."]}}